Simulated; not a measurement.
{"formula": "Na3NpGe2Te6", "space_group": "C2/m", "property": "magnetic ground state among collinear orders", "method": {"name": "r²SCAN+rVV10", "program": "dft", "known_error": "On compounds of Ce, Yb and the actinides in our tests, it told rightly whether a magnet has a net moment or is an antiferromagnet in 29 of 41, and gave moments to 30 of 43 that have no magnetic order."}, "notes": ["The moments are spins alone, and a site's is that within a sphere whose radius is about 0.4 of its atom's shortest bond.", "A label such as Te1 counts that element's sites, in the structure's order.", "The values with spin–orbit coupling rest on a further run, with no atom moved and the spins started along c. All the others leave it out. A small change in an actinide's spin doesn't show that the coupling matters little.", "A partly filled 5f shell has several states in r²SCAN, and a calculation can end in one that is up to 0.1 eV per atom above the lowest, with another gap and another ranking of the magnetic orders. In our tests, r²SCAN's volumes for metals with moments on uranium, plutonium or americium ran from 6% too small to 15% too large.", "The moments on neptunium are the spins alone, without the orbital moment, which opposes the spin and is usually as large or larger. The real moments on neptunium, and their order, may be quite different, and in many such metals they vanish.", "r²SCAN+rVV10 can give a metal moments that are too large, or that the real one lacks, and can choose the wrong order."], "caution": "Some of these results are doubtful; see the notes after them.", "structure": {"cell": {"a": 7.485, "b": 12.942, "c": 7.758, "beta": 108.73}, "sites": [["Na", "2a", 0, 0, 0], ["Na", "4g", 0, 0.3335, 0], ["Np", "2d", 0, 0.5, 0.5], ["Ge", "4h", 0, 0.1667, 0.5], ["Te", "4i", 0.2354, 0, 0.7248], ["Te", "8j", 0.2447, 0.3301, 0.7246]], "relaxed_in": "r²SCAN+rVV10", "starting_structure": "a calculated one from the Alexandria database"}, "values": {"magnetic_order": "ferromagnetic", "kind_of_order_is_decided_in_this_method": false, "net_moment_μB_per_formula_unit": 2.69, "magnetisation_T": 0.088, "site_moments_μB": {"Np": 3.24, "Te1": -0.07, "Te2": -0.08}, "spin_polarisation_at_fermi_level_percent": -26, "with_spin_orbit": {"sizes_of_spin_moments_μB": {"Np": 3.06}, "net_spin_moment_μB_per_formula_unit": 2.65}, "without_it_on_the_same_k_points": {"sizes_of_spin_moments_μB": {"Np": 3.24}, "net_spin_moment_μB_per_formula_unit": 2.77}, "list_of_orders": [{"order": "spins opposed in 2/3 of the Np–Np pairs at 7.42 Å and all at 7.84 Å", "energy_meV_per_magnetic_atom": -4.0}, {"order": "spins opposed in none of the Np–Np pairs at 7.42 Å and all at 7.84 Å", "energy_meV_per_magnetic_atom": -3.7}, {"order": "spins opposed in 2/3 of the Np–Np pairs at 7.42 Å and none at 7.84 Å", "energy_meV_per_magnetic_atom": -3.1}, {"order": "parallel spins", "energy_meV_per_magnetic_atom": 0}]}, "ground_state": {"method": "r²SCAN+rVV10", "program": "dft", "energy_above_hull_meV_per_atom": 89}, "notes_on_the_results": {"notes": ["By their coarse meshes of k-points, the list's energies can be several meV off.", "The polarisation is averaged over about 0.1 eV, and is negative since it favours the minority spin.", "The magnetic order is undecided, since the orders that were compared may have ended in different structures or states. The values are for the one that ends lowest.", "This is the lowest state found from six collinear starts. The list's distances and energies, per Np, are from rougher runs with fewer k-points, on the structure relaxed from parallel spins. With the two compared states relaxed and with the full k-points, the best other state lies 187 meV per Np higher.", "The spins lie far apart for so large a coupling. So the final difference probably comes from a distortion or a state that only one of the orders reached.", "The ground state's Fermi level lies about 0.3 eV below a gap of about 0.4 eV, with 1 hole between them for every 12 atoms. It isn't a half-metal: the minority spin has a gap of 1.42 eV, but the Fermi level lies 0.23 eV below it. DFT can miss strong correlation in the 5f bands of neptunium, so the real states at the Fermi level may be quite different."]}}